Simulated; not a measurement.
{"material": "amorphous Si₄₄La₂₄Ti₁₇Te₁₅ oxide", "family": "optical oxide films and glasses", "design": {"base": "Si", "second": "La", "second_percent": 24, "third": "Ti", "third_percent": 17, "fourth": "Te", "fourth_percent": 15}, "nominal_atomic_percent": {"La": 8.33, "O": 65.28, "Si": 15.28, "Te": 5.21, "Ti": 5.9}, "method": "The learned potential PET-MAD-S 1.6 cooled 6 melts of about 98 atoms (starting temperature 3300 to 4200 K) at 73 to 92 K/ps, with its pressure corrected to DFT's, to 45% of their starting temperature, and then to 300 K in a few ps. r²SCAN+rVV10 then relaxed each glass's atoms and volume at 0 K. Springs kept the hot anions from pairing. So fast a quench leaves more disorder than a real glass has, and the composition may really crystallise or unmix. VASP then calculated the cells in r²SCAN+rVV10 at one k-point, without spin. A cell counts as relaxed if no force is over 0.15 eV/Å. A learned potential proposes how the ions follow a strain or a field, and directions in which it slides are pinned. That can leave one cell's modulus a fifth too high. The moduli are Voigt's averages, an upper bound. Neighbours are counted within 1.32 times the cation's usual distance to its three nearest anions, and their means are over the cations. The mean bond length averages each kind of bond's median. The formation energy is from the elements' crystals and molecules, whose runs had their own cutoff and k-meshes, with no correction. The electrons' responses are plain r²SCAN's. The spectrum is of independent electrons on a finer mesh, with the empty bands raised by HSE06's shift. Tauc's line is fitted where α is 30,000 to 200,000 per cm, and no gap is given where it ends well below the cells' lowest transitions. The index is at 633 nm, from ε∞ in a finite field, with that spectrum's dispersion.", "check_against_measurements": {"summary": "Against measurements on dense films and bulk glasses of oxides and oxynitrides, this method's mean error, and its root-mean-square error in a change, were: density 1% low and 5% (45 cases); Young's modulus 18% low and 21% (29 cases); index 1% high and 3% (34 cases); dielectric constant κ 3% low and 37% (76 cases); Tauc gap 13% low and 23% (31 cases, and 1 with no value). Over amorphous materials of all sorts, they were 1% high and 2% for 50 bond lengths, and 1% high and 13% for 53 coordination numbers. No formation energy or thermal conductivity was compared.", "properties": {"density": {"bar": "met", "least_change_taken_as_resolved": "12%"}, "Young's modulus": {"bar": "missed, with an error in a change of 21% (23% among films), against a bar of 11% and 64% for predicting no change", "least_change_taken_as_resolved": "26%"}, "refractive index": {"bar": "missed, with an error in a change of 4.1% among films, against a bar of 3.5% and 19% for predicting no change", "least_change_taken_as_resolved": "7%"}, "dielectric constant κ": {"bar": "missed, with an error in a change of 37% (45% among films), against a bar of 15% and 90% for predicting no change", "least_change_taken_as_resolved": "57%"}, "Tauc gap": {"bar": "missed, with an error in a change of 23%, against a bar of 9% and 39% for predicting no change", "least_change_taken_as_resolved": "26%"}, "mean bond length": {"bar": "missed, with an error in a change of 2.7% among films, against a bar of 2% and 22% for predicting no change", "least_change_taken_as_resolved": "4%"}, "mean coordination number": {"bar": "missed, with an error in a change of 13% (15% among films), against a bar of 10% and 69% for predicting no change", "least_change_taken_as_resolved": "17%"}}}, "density_g_per_cm3": {"mean": 4.214, "standard_error": 0.023, "cells": 6}, "youngs_modulus_gpa": {"mean": 73.294, "standard_error": 4.204, "cells": 6}, "refractive_index": {"mean": 1.876, "standard_error": 0.006, "cells": 4}, "static_dielectric_constant": {"mean": 13.326, "standard_error": 0.441, "cells": 4}, "tauc_gap_ev": {"mean": 4.204, "standard_error": 0.19, "cells": 4}, "mean_coordination": {"mean": 5.034, "standard_error": 0.035, "cells": 6}, "mean_bond_length_angstrom": {"mean": 2.039, "standard_error": 0.007, "cells": 6}, "formation_energy_ev_per_atom": {"mean": -2.939, "standard_error": 0.013, "cells": 6}, "reuss_lower_bound_on_youngs_modulus_gpa": 65.426, "neighbours": {"La": {"O": {"number": 7.604, "median_distance_angstrom": 2.538}}, "O": {"La": {"number": 0.951, "median_distance_angstrom": 2.538}, "Si": {"number": 0.938, "median_distance_angstrom": 1.627}, "Te": {"number": 0.318, "median_distance_angstrom": 1.941}, "Ti": {"number": 0.469, "median_distance_angstrom": 1.917}}, "Si": {"O": {"number": 4.0, "median_distance_angstrom": 1.627}}, "Te": {"O": {"number": 3.935, "median_distance_angstrom": 1.941}}, "Ti": {"O": {"number": 5.143, "median_distance_angstrom": 1.917}}}, "spectrum": {"note": "Near and below the gap it includes the defect states that so fast a quench leaves.", "photon_energy_ev": [3.2, 3.7, 4.2, 4.7, 5.2, 5.7, 6.2, 6.7, 7.2], "epsilon_2": [0.0, 0.0, 0.024, 0.267, 0.577, 1.419, 1.972, 2.482, 2.942]}, "notes_on_the_results": {"remarks": ["HSE06's highest filled and lowest empty levels at Γ, which may be a defect's, lie 4.06, 4.04, 4.02, 4.09 eV apart in the cells. It puts the six levels on each side of the gap 1.19 eV further apart, on average, than r²SCAN does.", "Tauc's line is fitted to the cells' mean r²SCAN spectrum of independent electrons, raised by that much, where α is 30,000 to 200,000 cm⁻¹. α first reaches 10,000 cm⁻¹ at 4.45 eV and 100,000 cm⁻¹ at 5.40 eV.", "The cells' own indices are 1.872, 1.862, 1.880, 1.888, and those cells' mean density is 4.198 g/cm³."]}, "run_times": ["melt and quench on the learned potential PET-MAD-S 1.6 (with VASP's single points, to correct its pressure), 6 runs (98 atoms): 8,978 to 9,995 s each on 4 vCPUs (AMD EPYC).", "r²SCAN+rVV10 relaxation in VASP, 6 runs (98 atoms): 744 to 1,691 s each on 16 vCPUs (AMD EPYC).", "r²SCAN response to a field in VASP, 4 runs (98 atoms): 2,361 to 3,406 s each on 16 vCPUs (AMD EPYC).", "r²SCAN+rVV10 force constants in VASP, 4 runs (98 atoms): 633 to 2,022 s each on 16 vCPUs (AMD EPYC, Intel Xeon).", "r²SCAN+rVV10 elastic constants in VASP, 6 runs (98 atoms): 892 to 2,803 s each on 16 vCPUs (AMD EPYC, Intel Xeon).", "HSE06 levels in VASP, 4 runs (98 atoms): 284 to 369 s each on 16 vCPUs (AMD EPYC).", "r²SCAN optical spectrum in VASP, 4 runs (98 atoms): 971 to 1,442 s each on 16 vCPUs (AMD EPYC).", "r²SCAN response to a field in VASP (again, by damped steps, as the Born charges had missed their sum rule), 2 runs (98 atoms): 1,298 to 2,400 s each on 16 vCPUs (AMD EPYC, Intel Xeon)."]}